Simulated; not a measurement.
{"formula": "KNa3Ag2Sb2", "space_group": "Pm", "property": "spin–orbit splittings at the band edges", "method": {"name": "r²SCAN with spin–orbit coupling", "program": "dft", "known_error": "In our tests on 11 semiconductors with no atom heavier than tellurium, r²SCAN's split-off energies were typically 5% under the measured ones (in Carrier and Wei, arXiv:cond-mat/0403409), while its gaps are usually too narrow, and its spin splittings have had only one test against measurement (Sakano et al., arXiv:1205.3005)."}, "notes": ["The bands, and so the gap, were made self-consistent with spin–orbit coupling, with no atom moved.", "Coordinates of k are in the reciprocal axes of the conventional cell.", "The remaining notes are on the crystal's structure and ground state.", "Without spin–orbit coupling, a narrow gap in r²SCAN+rVV10 of a compound of Sb, Te, Hg or Tl can be too wide as well as too narrow."], "values": {"r²SCAN_gap_without_the_coupling_eV": 0.93, "r²SCAN_gap_with_the_coupling_eV": 0.89, "valence_top_at": "zone-boundary point k = (0.5, 0, −0.5)", "conduction_bottom_at": "Γ", "valence_spin_splitting_meV": 0, "valence_spin_splitting_coefficient_α_eV_Å": "under 0.05", "conduction_spin_splitting_meV": 0, "conduction_spin_splitting_coefficient_α_eV_Å": 0.06}, "structure": {"cell": {"a": 5.976, "b": 5.785, "c": 6.534, "beta": 100.24}, "sites": [["K", "1a", 0, 0, 0], ["Na", "1a", 0.3706, 0, 0.6585], ["Na", "1b", 0.091, 0.5, 0.3542], ["Na", "1b", 0.7284, 0.5, 0.6843], ["Ag", "2c", 0.5507, 0.2513, 0.182], ["Sb", "1a", 0.8244, 0, 0.4723], ["Sb", "1b", 0.2823, 0.5, 0.8864]], "relaxed_in": "r²SCAN+rVV10", "starting_structure": "a calculated one from the Open Quantum Materials Database"}, "ground_state": {"method": "r²SCAN+rVV10", "program": "dft", "energy_above_hull_meV_per_atom": 20, "magnetic_order": "none"}, "notes_on_the_results": {"notes": ["Without the coupling, neither edge is a threefold level that lies clear of the other bands, so no split-off energy is given.", "Spins at the valence edge: the band's two branches lie within 1 meV of each other. Near the zone-boundary point k = (0.5, 0, −0.5) they have no splitting that is linear in k, or one with a coefficient under 0.05 eV Å. The fit gives about 0.018, which is too small to be resolved here.", "Spins at the conduction edge: the band's two branches lie within 1 meV of each other. Near Γ they part by 2αk, with a linear coefficient α of 0.06 eV Å along [0 1 0], under 0.05 roughly along [0 0 1], and next to nothing at right angles to both. The spins mix Rashba's pattern with Dresselhaus's. Their component along any one axis makes up at most 80% of their squared length, with each direction of k weighted by its splitting squared. Rashba's pattern makes up 20% of the spins' squared length, with the same weights."]}, "run_times": {"this_property": ["r²SCAN single point, 2 runs (8 atoms): 13 s (40 k-points) and 22 s (168 k-points) on 4 vCPUs (Intel Xeon).", "r²SCAN single point with band energies (8 atoms, 120 k-points, bands at 176 k-points): 21 s on 16 vCPUs (Intel Xeon).", "r²SCAN single point with band energies (8 atoms, 120 k-points, bands at 10 k-points): 28 s on 4 vCPUs (Intel Xeon).", "r²SCAN+SOC single point with band energies (8 atoms, 72 k-points, with a search for the band edges over many further k-points): 49 s on 16 vCPUs (AMD EPYC).", "Together these used 23 vCPU-minutes."]}}